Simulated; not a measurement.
{"formula": "Cs2MnSnCl6", "space_group": "Fm-3m", "property": "magnetic ground state among collinear orders", "method": {"name": "r²SCAN+U+rVV10 (U = 1.7 eV on Mn)", "program": "dft", "known_error": "On oxides and halides with a U in our tests, it told rightly whether a magnet has a net moment or is an antiferromagnet in 158 of 184, missed measured ordered moments by 0.3 μB on average, and gave an order to 10 of 11 that really have none. Its competing phases and elements may have used any of our builds. Put on one zero, their energies agreed within 0.13 meV per atom in nine of ten, but about one magnetic run in fifty ended in another state."}, "notes": ["The moments are spins alone, and a site's is that within a sphere whose radius is about 0.4 of its atom's shortest bond.", "The values with spin–orbit coupling rest on a further run, with no atom moved and the spins started along c. All the others leave it out.", "In our tests on five chlorides and bromides, the gap in r²SCAN with a U was up to 1.5 eV too narrow."], "caution": "Some of these results are doubtful; see the notes after them.", "structure": {"cell": {"a": 10.604}, "sites": [["Cs", "8c", 0.25, 0.25, 0.25], ["Mn", "4a", 0, 0, 0], ["Sn", "4b", 0.5, 0.5, 0.5], ["Cl", "24e", 0.2379, 0, 0]], "relaxed_in": "r²SCAN+U+rVV10 (U = 1.7 eV on Mn)", "starting_structure": "a calculated one from the Open Quantum Materials Database"}, "values": {"magnetic_order": "antiferromagnetic", "kind_of_order_is_decided_in_this_method": true, "net_moment_μB_per_formula_unit": 0.0, "site_moments_μB": {"Mn": [4.46, -4.46]}, "with_spin_orbit": {"sizes_of_spin_moments_μB": {"Mn": 4.45}}, "without_it_on_the_same_k_points": {"sizes_of_spin_moments_μB": {"Mn": 4.45}}, "list_of_orders": [{"order": "the ground state's order (spins opposed in half of the Mn–Mn pairs at 7.50 Å)", "energy_meV_per_magnetic_atom": -14.1}, {"order": "spins opposed in 2/3 of the Mn–Mn pairs at 7.50 Å", "energy_meV_per_magnetic_atom": -1.6}, {"order": "parallel spins", "energy_meV_per_magnetic_atom": 0}]}, "ground_state": {"method": "r²SCAN+U+rVV10", "program": "dft", "energy_above_hull_meV_per_atom": 15}, "notes_on_the_results": {"notes": ["By their coarse meshes of k-points, the list's energies can be several meV off.", "Spins are opposed in half of the Mn–Mn pairs at 7.50 Å and in all at 10.60 Å. The spins form alternating (111) layers, 6.1 Å apart. With its spins parallel, the net moment is 5.00 μB per formula unit, which counts the spin outside the spheres too.", "This is the lowest state found from three collinear starts. The list's distances and energies, per Mn, are from rougher runs with fewer k-points, on the structure relaxed from parallel spins. With the full k-points, and relaxed only where that promised a gain, this state lies 6.2 meV per Mn below parallel spins. Relaxing this order promised next to no gain, so its structure is the one to which the parallel start relaxed."]}}